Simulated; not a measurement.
{"formula": "ScMnRh2", "space_group": "Fm-3m", "property": "relaxed structure and formation energy", "method": {"name": "r²SCAN", "program": "dft", "known_error": "On magnetic metals in our tests, it missed measured formation enthalpies by 0.08 eV per atom and volumes by 2% on average. Its competing phases and elements may have used any of our builds. Put on one zero, their energies agreed within 0.13 meV per atom in nine of ten, but about one magnetic run in fifty ended in another state."}, "notes": ["A learned potential took the relaxation's first steps, and DFT finished it. No distortion of lower symmetry was looked for, except any that an order of spins or orbitals brings, so the crystal may be unstable against one.", "The hull is built from a list of measured and predicted phases of these elements, in the same method. Most of those were relaxed by a learned potential and then loosely by DFT, which in a few left the potential's cell as it was.", "In our tests the cohesive energies of 22 transition metals missed by 0.4 eV per atom on average, and a compound carries its elements' errors in proportion.", "The states at the Fermi level are averaged over about 0.1 eV.", "The formation energy is relative to hcp Sc (ferromagnetic in r²SCAN, unlike the real metal; the moments lower that metal by about 40 meV per Sc atom), antiferromagnetic δ-Mn (lower in r²SCAN than its usual form) and fcc Rh.", "The relaxed crystal is itself among the listed phases, one from the Materials Project.", "r²SCAN can give a metal moments that are too large, or that the real one lacks, and can choose the wrong order."], "caution": "Some of these results are doubtful; see the notes after them.", "structure": {"cell": {"a": 6.244}, "sites": [["Sc", "4a", 0, 0, 0], ["Mn", "4b", 0.5, 0.5, 0.5], ["Rh", "8c", 0.25, 0.25, 0.25]], "relaxed_in": "r²SCAN", "before_relaxation": {"source": "a calculated one from the Open Quantum Materials Database", "space_group": "Fm-3m", "cell": {"a": 6.265}, "sites": [["Sc", "4a", 0, 0, 0], ["Mn", "4b", 0.5, 0.5, 0.5], ["Rh", "8c", 0.25, 0.25, 0.25]]}}, "values": {"formation_energy_eV_per_atom": -0.782, "energy_above_hull_meV_per_atom": 14, "cohesive_energy_eV_per_atom": 5.32, "band_gap_eV": 0.0, "states_at_fermi_level_per_eV_per_atom": 0.56, "unenhanced_sommerfeld_coefficient_mJ_per_K2_per_mol_of_atoms": 1.32, "density_g_per_cm3": 8.34, "volume_Å3_per_atom": 15.22, "magnetic_order": "ferromagnetic", "kind_of_order_is_decided_in_this_method": true, "net_moment_μB_per_formula_unit": 4.49, "dimensions_of_bonding": 3, "is_polar": false, "nearest_neighbours_Å": {"Mn–Rh": 2.7, "Sc–Rh": 2.7}, "neighbours": {"Sc": "8 Rh at 2.70 Å and 6 Mn at 3.12 Å", "Mn": "8 Rh at 2.70 Å and 6 Sc at 3.12 Å", "Rh": "4 Sc at 2.70 Å, 4 Mn at 2.70 Å and 6 Rh at 3.12 Å"}, "lowest_mixture_of_other_formulas": [{"formula": "Sc2MnRh3", "space_group": "P-3m1", "share_of_atoms": 0.75, "formation_energy_eV_per_atom": -0.905, "structure_is_by_analogy": true}, {"formula": "MnRh", "space_group": "Pm-3m", "share_of_atoms": 0.25, "formation_energy_eV_per_atom": -0.42, "structure_is_from": "the Materials Project"}], "energy_above_that_mixture_meV_per_atom": 1}, "notes_on_the_results": {"notes": ["The crystal lies 14 meV per atom above another structure of this formula, one from OQMD in space group P4/mmm. That structure has a formation energy of −0.796 eV per atom and 15.2 Å³ per atom, and is listed with 4 atoms in its primitive cell. On its own mesh of k-points, that structure's gap is zero in r²SCAN."]}, "run_times": {"relaxation_and_ground_state": ["The learned potential PET-OMat, first guess at the structure, which DFT may not use (4 atoms): 9 s on 4 vCPUs (AMD EPYC).", "r²SCAN single point, 6 runs (spin-polarised): from 6 s (4 atoms, 5×5×5 k-mesh) to 20 s (8 atoms, 512 k-points, light settings) on 4 vCPUs (Intel Xeon), summing to 74 s.", "r²SCAN single point, 4 runs (spin-polarised): from 12 s (16 atoms, 256 k-points, light settings) to 85 s (16 atoms, 1,024 k-points) on 16 vCPUs (Intel Xeon), summing to 2.2 min.", "r²SCAN relaxation (4 atoms, 9×9×9 k-mesh, spin-polarised, 4 steps): 11 s on 4 vCPUs (Intel Xeon).", "r²SCAN relaxation, 4 runs (spin-polarised): from 9 s (8 atoms, 338 k-points, 4 steps) to 21 s (16 atoms, 169 k-points, 4 steps) on 16 vCPUs (Intel Xeon), summing to 51 s.", "r²SCAN single point with band energies, 4 runs (4 atoms, 16×16×16 k-mesh, spin-polarised): from 20 s (bands at 132 k-points) to 29 s (bands at 26 k-points) on 4 vCPUs (Intel Xeon), summing to 98 s.", "Together these used 61 vCPU-minutes."]}}